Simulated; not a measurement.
{"kind": "the pinning of a ferroelectric domain wall by a point defect", "material": "AlN", "phase": "wurtzite (P6₃mc), whose non-polar parent has flat hexagonal layers. That phase is assumed, and needn't be the stable one, nor switch in practice", "condition": "on its own relaxed lattice", "wall": "180° wall on (10-10), the zigzag inversion boundary IDB*", "defect": "La in place of Al, neutral", "site": "at (0.333, 0.667, 0) of the non-polar parent's cell", "method": "Plane-wave PAW DFT at 0 K, with no applied field and no zero-point energy, in our DFT code, whose builds are named with the runs below. The main method is r²SCAN+rVV10, on whose forces the structures were relaxed. The periodic cell has 432 sites and two walls, and is 24 Å long. Its vectors are held at the clean cell's, midway through a step. The defect repeats every 12.4 Å along the wall, one to 185 Å², and every energy is for that area. One wall was put at 4 places, 2.7 Å apart. At each, the defect began on its own site, wherever the switching had carried that, and its diffusion wasn't searched. Deep in a domain the defect lies 7.2 Å or more from either wall. Each time DFT relaxed it, the learned potential PET-MAD then relaxed 11 shaken copies, and DFT tried the lowest other forms that it found, and those from the wall's other places, if any. A wall's stated distance leaves out any slide or lean of under a fifth of a step. At its lowest place, the host's moves and any empty site count from a clean cell whose wall lies only about there, which can shift them by 0.1 Å or more. A climbing elastic band joins each place to the next. It began on the clean wall's path, and on another too where PET-MAD found a lower one from other orders of the moving rows. The wall was held flat, so that all the rows of atoms in one plane reverse together, and PET-MAD proposed the band's steps. A wall that moves row by row meets lower barriers. The values in r²SCAN, PBEsol, LDA and HSE06 are single points on the main method's structures, stretched to each one's own lattice, which tend to agree better than separate relaxations would. Our DFT code's energies are on a shifted 2×2×1 k-mesh, at a cutoff of 540 eV (510 in HSE06). Its search for lower electronic states was on for each of those points, which were closed shells, without spin.", "numerical_checks": "For 55 cases in AlN, GaN and ZnO, a cell of 1.5 or 2 times the area, with longer columns, changed 54 bindings by 0.012 eV on average (7% of their mean size, and 0.15 eV at most, though some under 0.04 eV rose by half or more), and one by 0.22 eV, or 46% (GaN's N vacancy with a charge of +3, which took another form in the wider cell). But the barrier through the defect, less the clean wall's, fell in 46 of the 47 that have one, on average by about 100% of its mean size, and in nine enough to change its sign. For three defects in PbTiO₃, at 2.25 times the area, those two changes were 27% and 87%. For six at HfO₂'s Pbca wall, at twice the area, they were 7% and 104%, and for a charged vacancy the second changed sign. At another of HfO₂'s (010) walls three bindings fell by 8 to 38%, most for a charged vacancy that had held the wall partway through a step. So barriers, and such bindings, hold only for the cell that is named. Other walls of fluorites, and the niobates, hadn't been compared so. In 16 cases VASP's bindings on the same structures differed by 4% on average. Three times as many shaken copies changed none of 15 defects in AlN, HfO₂ and PbTiO₃ by over 1 meV, but shakes can miss a lower form altogether. Only fluorites can have had such starts, and the method says if they did. ", "series": ["The 180° wall on (10-10), the zigzag inversion boundary IDB*, in AlN, on its own relaxed lattice, with a defect at (0.333, 0.667, 0) of the non-polar parent's cell, in a supercell of 432 sites, changing the defect", "The 180° wall on (10-10), the zigzag inversion boundary IDB*, in AlN, with La in place of Al, neutral, at (0.333, 0.667, 0) of the non-polar parent's cell, changing the cell's width"], "lab_check": "No measured barrier or binding energy was found, nor any directly measured wall energy, so those are unchecked. The main method met five of six marks on walls' structure and gap, which were set beforehand. At GaN's (10-10) wall one domain's Ga layers lie 7.5 pm along c from the other's N layers, against a measured 8 ± 1 (7% less), and the wall expands by 4.7 pm, against 0 ± 4, which is the miss (1.7% of the planes' spacing; Labat et al., doi:10.1021/acsnano.5b03857). That plane is lower than (11-20), as is seen. The gap there is unchanged within 0.4%, where luminescence suggests a fall of 0.55% (arXiv:1607.04036). That met its mark only barely, so small changes of a gap shouldn't be trusted. In GaN with 31% Sc, the steps between facing columns are 2% larger for the metals, and 15% smaller for N, than those imaged in a film that its authors modelled at that share (arXiv:2312.08645).", "doubts": ["Some of these results are doubtful; see the notes after them."], "frame": "The wall lies in the xy plane, with the domain A above it and B below, and a step moves it upwards, so that B grows. From the non-polar parent, A's cations are shifted against its anions towards +x, and B's towards −x, and at a 90° wall both towards +z as well. A row is a line of atoms along x.", "meanings": "The binding energy is how far the lowest of the wall's places lies below the defect deep in the domain that it prefers. It's about zero or negative for a defect that repels the wall. The highest climb is the largest rise from any place to a later one as the wall passes, where steps beyond those calculated are taken to have the clean barrier.", "binding_energy_eV": {"r²SCAN+rVV10": 0.071, "r²SCAN": 0.072, "PBEsol": 0.057, "LDA": 0.061, "HSE06": 0.064}, "energy_deep_in_B_less_that_deep_in_A_eV": {"r²SCAN+rVV10": 0.0, "r²SCAN": 0.0, "PBEsol": 0.0, "LDA": 0.0, "HSE06": 0.0}, "clean_wall's_barrier_eV": {"r²SCAN+rVV10": 6.034, "r²SCAN": 6.017, "PBEsol": 5.594, "LDA": 5.791, "HSE06": 5.947}, "barrier_of_the_step_through_the_defect_upwards_and_downwards_eV": {"r²SCAN+rVV10": [6.137, 6.022], "r²SCAN": [6.11, 6.005], "PBEsol": [5.668, 5.534], "LDA": [5.863, 5.725], "HSE06": [6.032, 5.914]}, "highest_climb_to_pass_the_defect_upwards_and_downwards_eV": {"r²SCAN+rVV10": [6.254, 6.182], "r²SCAN": [6.234, 6.162], "PBEsol": [5.723, 5.666], "LDA": [5.928, 5.867], "HSE06": [6.12, 6.056]}, "agreement": "The methods agree on the sign of the defect's binding energy to the wall, and span 21% of the largest value. The methods agree on the sign of the barrier of the step through the defect, as the mean of its two directions, less the clean wall's, and span 93% of the largest value. The methods agree on the sign of the highest climb to pass the defect, in the harder direction, less the clean wall's barrier, and span 41% of the largest value.", "as_the_wall_passes": {"states": ["defect deep in A", "wall 3.6 Å below the defect", "top of band 1", "wall 0.9 Å below the defect", "top of band 2", "wall 1.8 Å above the defect", "top of band 3", "wall 4.5 Å above the defect", "defect deep in B"], "energies_eV": {"r²SCAN+rVV10": [0.0, -0.071, 5.902, 0.046, 6.182, 0.161, 5.929, 0.007, 0.0], "r²SCAN": [0.0, -0.072, 5.879, 0.052, 6.162, 0.157, 5.907, 0.008, 0.0], "PBEsol": [0.0, -0.057, 5.473, -0.002, 5.667, 0.132, 5.508, 0.006, 0.0], "LDA": [0.0, -0.061, 5.666, 0.004, 5.867, 0.142, 5.695, 0.006, 0.0], "HSE06": [0.0, -0.064, 5.797, 0.024, 6.056, 0.141, 5.841, 0.007, 0.0]}}, "in_r²SCAN+rVV10": {"clean_wall_energy_mJ_per_m2": 257, "single_domain": {"lattice_Å": {"a": 3.104, "c": 4.973}, "change_of_polarisation_as_the_wall_passes_by_Berry_phases_µC_per_cm2": 269.7}, "deep_in_A": {"La in place of Al": {"distances_to_the_nearest_counter_ions_Å": [2.27, 2.27, 2.27, 2.32, 3.01], "Bader_charge": 1.8}, "furthest_move_of_a_host_atom": "N, by 0.44 Å"}, "deep_in_B": {"La in place of Al": {"distances_to_the_nearest_counter_ions_Å": [2.27, 2.27, 2.27, 2.32, 3.01], "Bader_charge": 1.8}, "furthest_move_of_a_host_atom": "N, by 0.44 Å"}, "at_the_lowest_of_the_wall's_places": {"La in place of Al": {"distances_to_the_nearest_counter_ions_Å": [2.27, 2.27, 2.29, 2.32, 3.01], "Bader_charge": 1.8}, "furthest_move_of_a_host_atom": "N, by 0.44 Å"}}, "from_the_last_filled_level_to_the_first_empty_one_on_the_k-mesh_deep_in_A_deep_in_B_and_at_the_lowest_place_eV": {"r²SCAN+rVV10": [4.8, 4.8, 4.8], "HSE06": [5.64, 5.64, 5.65], "with_the_walls_and_no_defect": {"r²SCAN+rVV10": 5.18, "HSE06": 5.93}}, "structure_in_r²SCAN+rVV10": {"about": "The atoms within 3.9 Å of the defect at the lowest of the wall's places, in Å from it.", "atoms": ["La 0.000 0.000 0.000", "N -0.733 -1.834 1.114", "N -0.734 1.834 1.115", "N -0.773 -0.001 -2.155", "N 2.320 -0.001 0.037", "N -3.015 -0.001 0.039", "Al -0.061 1.579 -2.734", "Al -0.061 -1.581 -2.734", "Al 2.595 -0.001 -1.818", "Al -2.585 -0.001 -1.854", "Al -0.029 3.182 0.076", "Al -0.029 -3.183 0.076", "Al 2.591 1.590 0.964", "Al 2.591 -1.592 0.964", "Al -2.571 1.619 0.984", "Al -2.570 -1.620 0.983", "Al -0.030 1.615 2.805", "Al -0.030 -1.616 2.804", "N 1.875 1.535 -2.625", "N 1.875 -1.538 -2.625", "N -0.621 3.084 -1.741", "N -0.621 -3.086 -1.741", "N 1.878 3.089 0.048", "N 1.878 -3.091 0.048", "N 1.880 1.553 2.723", "N 1.880 -1.554 2.723", "N -0.608 -0.001 3.624"]}, "notes_on_the_results": {"doubts": ["The lowest place is at an end of the range, so a deeper one may lie beyond it.", "Band 2 didn't fully converge, and the largest force at its top is 0.02 eV/Å."]}, "run_times": ["r²SCAN+rVV10 relaxation of the unit cell in our DFT code, with starts or steps proposed by the learned potential PET-MAD, and its Berry phases (4 atoms): 26 s on 8 vCPUs (AMD EPYC).", "r²SCAN+rVV10 relaxations and elastic bands of a clean wall in our DFT code, with starts or steps proposed by the learned potential PET-MAD (36 atoms): 259 s on 8 vCPUs (AMD EPYC).", "r²SCAN+rVV10 single points in our DFT code, with a search for lower electronic states (36 atoms): 39 s on 8 vCPUs (AMD EPYC).", "r²SCAN+rVV10 relaxations and elastic bands of the clean wall in the defect's cell, in our DFT code, with starts or steps proposed by the learned potential PET-MAD (432 atoms): 4,038 s on 32 vCPUs (AMD EPYC).", "r²SCAN+rVV10 relaxations of the defect with the wall at one place, in our DFT code, with starts or steps proposed by the learned potential PET-MAD, 6 runs (432 atoms): 445 to 1,023 s each on 16 vCPUs (AMD EPYC, Intel Xeon).", "r²SCAN+rVV10 relaxations in our DFT code, where the defect's forms at the wall's places differed, from each other's (432 atoms): 1,046 s on 16 vCPUs (AMD EPYC).", "r²SCAN+rVV10 elastic bands of one step of the wall, in our DFT code, with starts or steps proposed by the learned potential PET-MAD, 3 runs (432 atoms): 8,140 to 15,614 s each on 16 vCPUs (AMD EPYC, Intel Xeon 6975P-C).", "r²SCAN+rVV10 single points in our DFT code, with a search for lower electronic states, 2 runs (432 atoms): 626 to 1,944 s each on 16 vCPUs (AMD EPYC, AMD EPYC 9755).", "r²SCAN relaxation of the unit cell in our DFT code, with starts or steps proposed by the learned potential PET-MAD, and its Berry phases (4 atoms): 22 s on 8 vCPUs (AMD EPYC).", "r²SCAN single points in our DFT code, with a search for lower electronic states, 2 runs (432 atoms): 438 to 1,759 s each on 16 vCPUs (AMD EPYC, AMD EPYC 9755).", "PBEsol relaxation of the unit cell in our DFT code, with starts or steps proposed by the learned potential PET-MAD, and its Berry phases (4 atoms): 20 s on 8 vCPUs (AMD EPYC).", "PBEsol single points in our DFT code, with a search for lower electronic states, 2 runs (432 atoms): 320 to 1,439 s each on 16 vCPUs (AMD EPYC, AMD EPYC 9755).", "LDA relaxation of the unit cell in our DFT code, with starts or steps proposed by the learned potential PET-MAD, and its Berry phases (4 atoms): 17 s on 8 vCPUs (AMD EPYC).", "LDA single points in our DFT code, with a search for lower electronic states, 2 runs (432 atoms): 318 to 1,300 s each on 16 vCPUs (AMD EPYC, AMD EPYC 9755).", "HSE06 relaxation of the unit cell in our DFT code, with starts or steps proposed by the learned potential PET-MAD (4 atoms): 19 s on 8 vCPUs (AMD EPYC).", "HSE06 single points in our DFT code, with a search for lower electronic states (432 atoms): 184 s on one H200.", "HSE06 single points in our DFT code, with a search for lower electronic states (432 atoms): 357 s on one H100."]}